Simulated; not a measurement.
{"formula": "BiInS", "space_group": "C2/m", "property": "refractive index and optical absorption", "method": {"name": "r²SCAN with spin–orbit coupling, by independent particles, with the shift that would give HSE06's gap without the coupling, and without excitons, local fields or phonons", "program": "dft", "known_error": "In our tests it missed 15 measured gaps of compounds of Tl, Pb or Bi by 0.4 eV on average, mostly too low, and eight refractive indices were 4% too high."}, "notes": ["Each transition is smeared by 0.1 eV, which limits how well an onset is placed.", "Local fields would lower the index and the absorption most for light polarised perpendicular to its layers. In our tests on four layered semiconductors, that index less the one within the layers was 0.2 to 0.6 too high, so a large birefringence may be half the real one, and a small one many times too small or of the wrong sign.", "The remaining notes are on the crystal's structure and ground state.", "The ground state's two gaps alone don't show whether spin–orbit coupling has inverted the bands.", "Without spin–orbit coupling, the gap in r²SCAN+rVV10 of a compound of Pb, Bi or Po can be far wider than the real one, as it is in PbTe and Bi₂Te₃.", "With spin–orbit coupling a gap in r²SCAN+rVV10 is usually too narrow, unless the bands are inverted, so it needn't be nearer the real one than the gap without."], "caution": "Some of these results are doubtful; see the notes after them.", "values": {"refractive_index_at_long_wavelengths": 3.53, "electronic_permittivity": 12.4, "refractive_index_at_589_nm": 3.63, "refractive_index_at_589_nm_by_polarisation": {"along b": 3.52, "nearly perpendicular to the bc plane": 3.36, "at 7° from c": 4.02}, "birefringence_at_long_wavelengths": 0.806, "birefringence_at_589_nm": 0.652, "abbe_number": null, "onset_of_direct_absorption_at_1_per_μm_eV": 0.61, "onset_above_band_gap_eV": 0.11, "onset_of_direct_absorption_at_10_per_μm_eV": 1.49, "direct_absorption_at_589_nm_per_μm": 19, "efficiency_of_an_ideal_solar_cell_0.5_μm_thick_by_direct_absorption_percent": 13.8}, "structure": {"cell": {"a": 12.484, "b": 4.084, "c": 7.803, "beta": 115.59}, "sites": [["Bi", "4i", 0.1512, 0, 0.4435], ["In", "4i", 0.1706, 0, 0.0924], ["S", "4i", 0.3873, 0, 0.1292]], "relaxed_in": "r²SCAN+rVV10", "starting_structure": "a calculated one from the Alexandria database"}, "ground_state": {"method": "r²SCAN+rVV10", "program": "dft", "energy_above_hull_meV_per_atom": 50, "magnetic_order": "none"}, "notes_on_the_results": {"notes": ["Every transition is moved up by 0.19 eV, which without the coupling would make the least direct gap 0.96 eV, as in HSE06. The coupling narrows r²SCAN's least direct gap by 0.46 eV, to 0.31 eV, which the shift makes 0.50 eV. It narrows r²SCAN's band gap by 0.46 eV, and the same change turns the 0.96 eV in HSE06 into 0.50 eV.", "Some polarisation reaches 1 per μm at 0.58 eV, and at 1.04 eV all of them do, a spread of 0.45 eV.", "Up to 8 eV, the mean ε₂, smoothed, has peaks of 10 at 2.6 eV and 12 at 4.5 eV.", "Light of 589 nm lies above the direct gap, so the index there is the real part of a complex one, which we haven't tested and which can change fast with the wavelength. The mean index rises by 0.1310 from 656 to 486 nm, for an Abbe number of 20.1, which doesn't count, since the crystal absorbs at or near those wavelengths.", "Sunlight (AM1.5G) offers 66.7 mA/cm² above the band gap of 0.50 eV, of which a film 500 nm thick on a mirror, with no reflection at its front, absorbs 62.5. With only the radiative loss of a perfect absorber with that gap, a film's efficiency would be 13.8%.", "Without the coupling, by the same functional and shift, absorption would reach 1 per μm at 1.03 eV, which is 0.07 eV above its band gap of 0.96 eV; the spread between polarisations would be 0.77 eV; at 589 nm the absorption would be 12 per μm and the index 3.76; a film's efficiency would be 28.2%.", "The remaining notes are on the crystal's structure and ground state.", "The crystal lies 50 meV per atom above another structure of this formula, one built by analogy with a form of BiInTe, in space group Pnma."]}, "run_times": {"this_property": ["r²SCAN single point, 2 runs (6 atoms): 8 s (60 k-points) and 17 s (240 k-points) on 4 vCPUs (Intel Xeon).", "r²SCAN single point with band energies (6 atoms, 120 k-points, bands at 225 k-points): 5 s on 16 vCPUs (AMD EPYC).", "r²SCAN single point with band energies, 2 runs (6 atoms, 120 k-points): 6 s (bands at 20 k-points) and 7 s (bands at 17 k-points) on 4 vCPUs (AMD EPYC).", "HSE06 single point with band energies (6 atoms, 108 k-points, bands at 4 k-points): 52 s on 16 vCPUs (AMD EPYC).", "r²SCAN+SOC single point with band energies (6 atoms, 108 k-points, with a search for the band edges): 56 s on 16 vCPUs (AMD EPYC).", "r²SCAN+SOC ground state and band symmetries (6 atoms, 144 k-points): 19 s on 16 vCPUs (AMD EPYC).", "r²SCAN+SOC single point with independent-particle optics (6 atoms, 108 k-points, 864-point k-mesh for the optics, 66 empty bands): 8.5 min on 16 vCPUs (Intel Xeon).", "r²SCAN single point with independent-particle optics (6 atoms, 108 k-points, 864-point k-mesh for the optics, 33 empty bands): 17 s on 16 vCPUs (AMD EPYC).", "r²SCAN single point with independent-particle optics (6 atoms, 200 k-points, 33 empty bands): 4.8 min on 4 vCPUs (AMD EPYC).", "Together these used 3.3 vCPU-hours."]}}